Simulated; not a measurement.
{"film": "amorphous In–Ga–Zn oxide (In:Ga:Zn = 10:1:1)", "defect": "an oxygen vacancy", "method": "Plane-wave PAW DFT in VASP 6.6.1, with the potentials In_d, Ga_d_GW, Zn, O and H, at 450 eV, in a periodic amorphous cell of about 72 metal atoms, made self-consistent at the one k-point (¼, ¼, ¼). Each run begins with a rough one in PBEsol, which in a charged cell gives a BRMIX warning, as it starts from neutral atoms. Every run is a single point at a structure that r²SCAN relaxed in our DFT code, in a cell that a learned potential had quenched. A defect's structure is a minimum from a search about one site. It needn't be the lowest there, nor its charge the stable one. The cell has one defect for about 100 O, and a uniform background cancels any charge. Its O are matched to the perfect film's by the least movement, which also names any vacant site, and a distance from the defect is from the nearest of that site and its H. The O K edge is the absorption of X-rays by one O's 1s electron, in the dipole approximation, as the mean of three polarisations. The cell is made self-consistent, without spin, with a whole 1s electron or half of one taken from that O and from the cell, in the meta-GGA r²SCAN or LAK. With that density held, the empty levels are found at four special k-points. A line's energy is its level, plus the cost in total energy of the whole hole in the same functional, plus one constant for each method, which puts crystalline ZnO's highest peak at 537.6 eV, the median of seven published spectra, which span 1.1 eV. Lines are Gaussians, 1 eV wide at half height, and there are no vibrations or excitations of a second electron. Everything is for 528 to 548 eV. The edge is where the cross-section first reaches 0.25 Mb, the mean energy is weighted by it, and a peak is a maximum that stands out by 3% of the highest. An initial-state shift is the depth of r²SCAN's 1s level with no hole, less the mean in the perfect cell. For that, the levels of the half of the atoms that lie furthest from the defect are aligned with the perfect cell's. The O is the hydroxyl's, or at a vacancy the one within 4 Å whose level the vacancy changes most, up or down. It's compared with the O at the same site of the perfect film. A film's spectrum would be the mean over all its O. In, Ga and Zn count as bonded to O within 2.65, 2.35 and 2.5 Å, and to H within 2.45, 2.2 and 2.25, and H to O within 1.3.", "film's_making": "The film is modelled by 7 cubic, periodic and stoichiometric cells of 177 atoms, with no surface and no hydrogen of their own. A learned potential cooled each from a melt, at 30 K/ps from 1,900 to 700 K, at no pressure. Most compositions were cooled more slowly, but those like this one then tend to crystallise. 1 more of this film's cells was dropped for beginning to crystallise. r²SCAN relaxed the cells to zero pressure, though a cube keeps a shear stress of about 1 GPa, and aged them: it put a vacancy (neutral, and +2) or a proton at each O, or a hydride beside each metal atom, relaxed, undid that and relaxed again, and kept any form that was over 0.04 eV lower with no O–O or metal–metal bond. A wider search can still find lower ones. A sputtered or ALD film isn't made so, and its structure may differ.", "known_errors": "At three sites in r²SCAN with a whole hole, a 3×3×3 mesh in place of the four k-points changed the cross-section by 1% on average, and moved the edge and peaks by at most 0.1 eV, though a faint peak can come or go. No larger cell was tried, and no second code has repeated a spectrum.", "lab_check": "Six measured peaks of crystalline β-Ga₂O₃, In₂O₃ and Mg(OH)₂ were compared with our nearest ones. On the scale that we had fixed beforehand, from the highest peaks of ZnO and MgO, r²SCAN's with a whole hole were 1.0 eV off on average, or 30% of the peaks' spacing, which misses our bar of 15%. That matched different peaks of MgO, so after seeing the spectra we set the scale here on ZnO alone. On it the miss is 0.5 eV (15%) with a whole hole in either functional, which is no fresh test. Half a hole does as well on the oxides, but gives no separate first peak in the hydroxide. The heights weren't checked, and we found no measured spectrum of a film like these or of a defect.", "series": "O K edges: oxygen vacancies in amorphous In–Ga–Zn oxide (In:Ga:Zn = 10:1:1)", "cell": {"name": "cell 3, site 114", "atoms_with_no_defect": "In60 Ga6 Zn6 O105", "side_Å": 13.24, "film's_density_g/cm³": 6.57}, "charge": "0", "metals_about_the_vacant_site_in_the_perfect_film": "In3", "atoms_within_4_Å_of_the_defect_or_described_below,_by_their_numbers_in_this_cell,_xyz_in_Å": "the vacant site: 0.00 0.00 0.00; In 1: -1.27 1.24 -0.22; In 30: -0.18 -1.76 -0.34; O 151: 1.68 1.97 0.21; O 143: 1.62 -1.03 -1.78; In 7: 2.91 0.46 -0.74; O 158: -2.21 -1.77 -1.23; O 141: -0.66 1.65 -2.60; In 42: 0.40 0.00 -3.16; O 120: -1.45 -2.53 1.38; O 113: -0.39 -0.44 3.22; O 129: 1.12 -2.89 1.09; O 159: -1.47 2.19 1.97; O 83: -0.77 3.36 -0.45; In 6: 0.08 1.56 3.15; O 105: 2.20 1.48 -2.44; In 36: 1.03 3.08 -1.62; O 124: -3.40 1.47 -0.20; O 172: 3.56 -0.90 0.66; O 139: 0.37 -3.57 -1.38", "about_this_form": ["In r²SCAN this form's highest filled level lies 0.3 to 0.7 eV under the conduction edge. "], "O": "atom 143", "is": "the most changed O within 4 Å", "neighbours_(and_how_many_O_each_metal_has)": "In at 2.11 Å (5 O), In at 2.23 Å (6 O), In at 2.25 Å (5 O), In at 2.42 Å (5 O)", "from_the_defect_Å": 2.62, "in_the_perfect_film": "In at 2.10 Å (5 O), In at 2.18 Å (5 O), In at 2.18 Å (5 O), In at 2.52 Å (6 O)", "moved_from_there_Å": 0.22, "initial-state_shift_in_r²SCAN_eV": 0.19, "of_which_the_change_from_the_perfect_film_eV": 0.26, "absorption_in_the_perfect_film": {"cross-section_in_Mb_at_every_0.5_eV_from_528_eV": {"r²SCAN, whole hole": "0.00 0.00 0.00 0.00 0.01 0.04 0.11 0.24 0.48 0.84 1.11 1.11 0.83 0.55 0.53 0.71 0.80 0.74 0.74 0.78 0.73 0.66 0.57 0.48 0.41 0.36 0.31 0.28 0.28 0.28 0.29 0.33 0.38 0.42 0.41 0.39 0.40 0.44 0.47 0.48 0.46", "r²SCAN, half a hole": "0.00 0.00 0.00 0.01 0.04 0.08 0.16 0.29 0.52 0.78 1.08 1.19 0.88 0.60 0.69 0.91 0.94 0.92 0.98 0.94 0.86 0.84 0.77 0.64 0.54 0.45 0.37 0.35 0.34 0.33 0.35 0.39 0.44 0.45 0.43 0.45 0.47 0.49 0.51 0.50 0.49", "LAK, whole hole": "0.00 0.00 0.00 0.00 0.02 0.05 0.11 0.24 0.49 0.82 1.06 1.06 0.81 0.56 0.55 0.71 0.77 0.70 0.70 0.74 0.71 0.64 0.55 0.46 0.39 0.34 0.30 0.27 0.27 0.28 0.29 0.33 0.37 0.41 0.40 0.38 0.40 0.43 0.46 0.47 0.45"}, "peaks_in_eV_(and_Mb)": {"r²SCAN, whole hole": "533.2 (1.15), 535.9 (0.80), 537.4 (0.78), 544.6 (0.42)", "r²SCAN, half a hole": "533.3 (1.21), 535.8 (0.95), 537.1 (0.98)", "LAK, whole hole": "533.2 (1.09), 535.9 (0.77), 537.5 (0.74)"}, "edge_eV": {"r²SCAN, whole hole": 531.54, "r²SCAN, half a hole": 531.37, "LAK, whole hole": 531.52}, "mean_energy_eV": {"r²SCAN, whole hole": 538.36, "r²SCAN, half a hole": 538.4, "LAK, whole hole": 538.36}}, "absorption_with_the_defect": {"cross-section_in_Mb_at_every_0.5_eV_from_528_eV": {"r²SCAN, whole hole": "0.00 0.00 0.00 0.01 0.03 0.09 0.23 0.45 0.72 0.97 1.10 0.98 0.71 0.56 0.59 0.69 0.70 0.62 0.58 0.67 0.71 0.63 0.52 0.49 0.45 0.37 0.31 0.28 0.27 0.27 0.28 0.29 0.31 0.33 0.33 0.32 0.34 0.41 0.46 0.46 0.44", "r²SCAN, half a hole": "0.00 0.00 0.01 0.04 0.08 0.17 0.33 0.53 0.73 0.99 1.18 1.07 0.78 0.70 0.87 0.94 0.82 0.71 0.77 0.87 0.84 0.75 0.71 0.65 0.53 0.44 0.38 0.34 0.33 0.33 0.33 0.34 0.37 0.37 0.34 0.34 0.39 0.45 0.48 0.47 0.45", "LAK, whole hole": "0.00 0.00 0.00 0.01 0.03 0.10 0.24 0.45 0.71 0.95 1.05 0.93 0.69 0.56 0.60 0.68 0.67 0.59 0.55 0.63 0.68 0.61 0.51 0.47 0.43 0.35 0.30 0.27 0.26 0.26 0.28 0.29 0.30 0.32 0.33 0.31 0.33 0.40 0.45 0.45 0.43"}, "peaks_in_eV_(and_Mb)": {"r²SCAN, whole hole": "533.0 (1.10), 535.7 (0.71), 537.9 (0.72)", "r²SCAN, half a hole": "533.1 (1.19), 535.4 (0.95), 537.6 (0.87), 544.2 (0.37)", "LAK, whole hole": "533.0 (1.05), 535.7 (0.69), 537.9 (0.68)"}, "edge_eV": {"r²SCAN, whole hole": 531.06, "r²SCAN, half a hole": 530.78, "LAK, whole hole": 531.03}, "mean_energy_eV": {"r²SCAN, whole hole": 537.99, "r²SCAN, half a hole": 537.89, "LAK, whole hole": 537.98}}, "change_from_the_perfect_film_eV": {"edge": {"r²SCAN, whole hole": -0.48, "r²SCAN, half a hole": -0.6, "LAK, whole hole": -0.48}, "mean energy": {"r²SCAN, whole hole": -0.37, "r²SCAN, half a hole": -0.51, "LAK, whole hole": -0.38}}, "run_times": ["r²SCAN ground state, with core levels and field gradients, in VASP, 2 runs (176 to 177 atoms): 645 to 698 s each on 16 vCPUs (AMD EPYC, Intel Xeon).", "r²SCAN single point with a core hole, and its absorption at that density, in VASP, 2 runs (176 to 177 atoms): 3,032 to 3,064 s each on 16 vCPUs (AMD EPYC).", "r²SCAN single point with half a core hole, and its absorption at that density, in VASP, 2 runs (176 to 177 atoms): 2,788 to 3,320 s each on 16 vCPUs (AMD EPYC, Intel Xeon).", "LAK single point with a core hole, and its absorption at that density, in VASP, 2 runs (176 to 177 atoms): 1,911 to 3,260 s each on 16 vCPUs (AMD EPYC, Intel Xeon).", "LAK ground state, with core levels and field gradients, in VASP, 2 runs (176 to 177 atoms): 1,110 to 1,388 s each on 16 vCPUs (AMD EPYC)."]}